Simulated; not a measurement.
{"formula": "Mg6NiCoO8", "space_group": "P4/mmm", "property": "Bader charges", "method": {"name": "r²SCAN+U (U = 2.4 eV on Ni and 2.3 eV on Co), with Bader's analysis of the density", "program": "our DFT code", "known_error": "In our tests on over 100 crystals, our DFT code's and VASP's mean charges of an element differed by 0.01 e in the median, and by about 0.3 e at most, in perchlorates, where our DFT code's match a calculation with all the electrons."}, "notes": ["Sites are numbered by element in the order of the structure's list, and are given only where an element's atoms differ by 0.05 e or more.", "A Bader charge is not an oxidation state: in a salt it's usually smaller, and in an alloy it also counts how the atoms share the space.", "Our own script averages the atoms' charges, and gives any maximum of the density on a bond between two like atoms of a non-metal or metalloid to those atoms.", "The remaining notes are on the crystal's structure and ground state.", "In our tests on oxides, the gap in r²SCAN with a U missed measured ones by 0.5 eV on average, and was about as often too wide as too narrow.", "r²SCAN+U can choose the wrong magnetic order, or give one to a crystal that really has none."], "caution": "The crystal's structure or ground state is in some doubt; see the notes after the results.", "structure": {"cell": {"a": 4.21, "c": 8.411}, "sites": [["Mg", "1a", 0, 0, 0], ["Mg", "1c", 0.5, 0.5, 0], ["Mg", "4i", 0, 0.5, 0.2516], ["Ni", "1b", 0, 0, 0.5], ["Co", "1d", 0.5, 0.5, 0.5], ["O", "2e", 0, 0.5, 0.5], ["O", "2f", 0, 0.5, 0], ["O", "2g", 0, 0, 0.2504], ["O", "2h", 0.5, 0.5, 0.2474]], "relaxed_in": "r²SCAN+U (U = 2.4 eV on Ni and 2.3 eV on Co)", "starting_structure": "a calculated one from the Materials Project"}, "values": {"mean_charges_e": {"Mg": 1.75, "Ni": 1.26, "Co": 1.33, "O": -1.63}, "charges_of_unlike_sites_e": {"O1": -1.46, "O2": -1.74, "O3": -1.66, "O4": -1.67}, "mean_basin_volumes_Å3": {"Mg": 4.5, "Ni": 8.6, "Co": 8.7, "O": 13.1}}, "ground_state": {"method": "r²SCAN+U", "program": "our DFT code", "energy_above_hull_meV_per_atom": 5, "magnetic_order": "antiferromagnetic"}, "notes_on_the_results": {"notes": ["The remaining notes are on the crystal's structure and ground state.", "Another structure of this formula, one from the Materials Project in space group P4/mmm too but with its atoms arranged differently, lies 5 meV per atom below the crystal."]}, "run_times": {"this_property": ["Our DFT code, r²SCAN+U single point with Bader charges (32 atoms, 140 k-points, spin-polarised): 74 s on 16 vCPUs (AMD EPYC)."]}}